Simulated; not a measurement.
{"series": "Wet etching of InCl₂(H₂O)–NHIn(OH)₂(H₂O), with 3 further water molecules", "what_changes": "the etchant", "about": "These values are gathered from the members' own records, and the series may have further members that aren't given here. A pair of members is compared in the methods that have both. The methods disagree on it if two put it in opposite orders, each by more than any stated margin, and it's otherwise too close to tell if one is within that margin. Signs are counted likewise. A percentage is null where the mean size is within the margin. Agreement between methods doesn't show that they're right.", "quantities": [{"quantity": "the free-energy barrier at 25 °C, in kJ/mol, as the largest rise from the separate reactants, their complex or an intermediate", "methods_and_checks": ["Each cluster is a free molecule, whose name gives the bond that breaks after a dash, or as atoms 1 and 2 of its SMILES, and one step's rate isn't a film's etch rate. The functionals' values are def2-TZVPD single points by PySCF 2.15.1, in SMD water unless another continuum is named, on B3LYP-D4's structures, which a learned potential proposed, and with B3LYP-D4's vibrations. Any CCSD(T) is Psi4 1.11's DLPNO, with MP2's correction to the basis limit and ωB97M-V's solvation. The separate reactants are the cluster alone, and the etchant with its waters, each at 1 mol/L but for water, which is pure. Every method's barrier is along the path whose top is the lowest found by ωB97M-V, though it may start from a minimum beside that path, and every method's highest free energy is on that same path, which needn't be the lowest by the other methods. These calculations missed their check against measurements. ωB97M-V's barriers are 13 kJ/mol (17%) off on average for molecules in water, and order 49 of 53 clearly different pairs rightly, but its differences are about as far off as the measured ones are large. Against films' etch rates it's 27 kJ/mol (30%) off for Si, Ge and their compounds, and 44 (54%) too low for metals' oxides. It orders only 24 of 35 clear pairs of films rightly, and wrongly makes nitride faster than silica in dilute HF, and Ge slower than Si in H₂O₂.", "A metal starts with at most four neighbours here, fewer than it has in many solids, and so may react far more easily than its film. Its levels include its uptake of water, which is taken to be fast, so they aren't like for like with a nonmetal's. It can take up only the case's own few waters, which it shares with any second metal, so it may still have too few.", {"for": ["OH⁻", "H₃O⁺ (hydrolysis)"], "about": "Water's own path also runs in such a bath, so a barrier above water's doesn't mean that this etchant slows the step."}, {"for": ["HF with H₃O⁺", "HCl"], "about": "The etchant's parts start together, and the cost of bringing them together from a dilute bath is left out."}], "members": [{"member": "water", "note": "Hydrolysis. The cluster's form has NH₂(In)(In) and OH(In) in place of the named form's NH(In)(In) and OH₂(In), since none was found that is clearly lower by ωB97M-V.", "ωB97M-V": 59.9, "PBE0-D3(BJ)": 65.6, "r²SCAN-D4": 59.5, "LC-ωPBE-D3(BJ)": 64.9, "ωB97M-V in C-PCM": 57.6}, {"member": "OH⁻", "note": "Hydrolysis. The cluster's form has NH₂(In)(In) and OH(In) in place of the named form's NH(In)(In) and OH₂(In), since none was found that is clearly lower by ωB97M-V.", "ωB97M-V": 58.0, "PBE0-D3(BJ)": 54.8, "r²SCAN-D4": 55.8, "LC-ωPBE-D3(BJ)": 59.9, "ωB97M-V in C-PCM": 59.1}, {"member": "H₃O⁺ (hydrolysis)", "note": "Hydrolysis. The cluster's form has NH₂(In)(In) and OH(In) in place of the named form's NH(In)(In) and OH₂(In), since none was found that is clearly lower by ωB97M-V.", "ωB97M-V": 69.6, "PBE0-D3(BJ)": 65.5, "r²SCAN-D4": 65.1, "LC-ωPBE-D3(BJ)": 70.6, "ωB97M-V in C-PCM": 74.8}, {"member": "HF", "note": "Binding first. The cluster's form has NH₂(In)(In) and OH(In) in place of the named form's NH(In)(In) and OH₂(In), since none was found that is clearly lower by ωB97M-V.", "ωB97M-V": 56.9, "PBE0-D3(BJ)": 60.7, "r²SCAN-D4": 53.6, "LC-ωPBE-D3(BJ)": 60.2, "ωB97M-V in C-PCM": 52.8}, {"member": "F⁻", "note": "Binding first. The cluster's form has NH₂(In)(In) and OH(In) in place of the named form's NH(In)(In) and OH₂(In), since none was found that is clearly lower by ωB97M-V.", "ωB97M-V": 70.5, "PBE0-D3(BJ)": 68.8, "r²SCAN-D4": 67.8, "LC-ωPBE-D3(BJ)": 73.7, "ωB97M-V in C-PCM": 73.1}, {"member": "HF₂⁻", "note": "Binding first. The cluster's form has NH₂(In)(In) and OH(In) in place of the named form's NH(In)(In) and OH₂(In), since none was found that is clearly lower by ωB97M-V.", "ωB97M-V": 69.3, "PBE0-D3(BJ)": 61.8, "r²SCAN-D4": 62.5, "LC-ωPBE-D3(BJ)": 68.1, "ωB97M-V in C-PCM": 72.3}, {"member": "HF with H₃O⁺", "note": "Binding first. Its zero leaves out the coming together of HF and H₃O⁺ from a dilute bath, whose free energy is +21 kJ/mol by ωB97M-V at 1 mol/L, from three waters round each. The cluster's form has NH₂(In)(In) and OH(In) in place of the named form's NH(In)(In) and OH₂(In), since none was found that is clearly lower by ωB97M-V. Its record lists a doubt.", "ωB97M-V": 63.6, "PBE0-D3(BJ)": 68.7, "r²SCAN-D4": 61.1, "LC-ωPBE-D3(BJ)": 68.2, "ωB97M-V in C-PCM": 64.7}, {"member": "H₃PO₄", "note": "Binding first. The cluster's form has NH₂(In)(In) and OH(In) in place of the named form's NH(In)(In) and OH₂(In), since none was found that is clearly lower by ωB97M-V.", "ωB97M-V": 71.9, "PBE0-D3(BJ)": 68.2, "r²SCAN-D4": 68.9, "LC-ωPBE-D3(BJ)": 72.3, "ωB97M-V in C-PCM": 67.2}, {"member": "HCl", "note": "Binding first. Its zero leaves out the coming together of Cl⁻ and H₃O⁺ from a dilute bath, whose free energy is +22 kJ/mol by ωB97M-V at 1 mol/L, from three waters round each. The cluster's form has NH₂(In)(In) and OH(In) in place of the named form's NH(In)(In) and OH₂(In), since none was found that is clearly lower by ωB97M-V.", "ωB97M-V": 66.8, "PBE0-D3(BJ)": 60.6, "r²SCAN-D4": 60.1, "LC-ωPBE-D3(BJ)": 67.3, "ωB97M-V in C-PCM": 70.1}, {"member": "H₂O₂, keeping its O–O bond", "note": "Binding first. The cluster's form has NH₂(In)(In) and OH(In) in place of the named form's NH(In)(In) and OH₂(In), since none was found that is clearly lower by ωB97M-V.", "ωB97M-V": 61.4, "PBE0-D3(BJ)": 66.3, "r²SCAN-D4": 59.0, "LC-ωPBE-D3(BJ)": 66.0, "ωB97M-V in C-PCM": 62.4}], "agreement": {"margin": 4.0, "all methods": {"on_each_member's_sign": {"agree": 10, "disagree": 0}, "on_each_pair's_order": {"agree": 11, "disagree": 7, "too_close_to_tell": 27}}, "PBE0-D3(BJ) against ωB97M-V": {"on_each_member's_sign": {"agree": 10, "disagree": 0}, "on_each_pair's_order": {"agree": 12, "disagree": 4, "too_close_to_tell": 29}, "mean_difference": -0.69, "mean_absolute_difference_as_percent_of_the_mean_size": 7.1, "mean_absolute_difference_in_changes_between_members_as_percent_of_their_mean_size": 89.6}, "r²SCAN-D4 against ωB97M-V": {"on_each_member's_sign": {"agree": 10, "disagree": 0}, "on_each_pair's_order": {"agree": 22, "disagree": 0, "too_close_to_tell": 23}, "mean_difference": -3.45, "mean_absolute_difference_as_percent_of_the_mean_size": 5.3, "mean_absolute_difference_in_changes_between_members_as_percent_of_their_mean_size": 34.3}, "LC-ωPBE-D3(BJ) against ωB97M-V": {"on_each_member's_sign": {"agree": 10, "disagree": 0}, "on_each_pair's_order": {"agree": 22, "disagree": 0, "too_close_to_tell": 23}, "mean_difference": 2.33, "mean_absolute_difference_as_percent_of_the_mean_size": 4.0, "mean_absolute_difference_in_changes_between_members_as_percent_of_their_mean_size": 38.2}, "ωB97M-V in C-PCM against ωB97M-V": {"on_each_member's_sign": {"agree": 10, "disagree": 0}, "on_each_pair's_order": {"agree": 26, "disagree": 0, "too_close_to_tell": 19}, "mean_difference": 0.62, "mean_absolute_difference_as_percent_of_the_mean_size": 4.4, "mean_absolute_difference_in_changes_between_members_as_percent_of_their_mean_size": 57.8}}}, {"quantity": "the path's highest free energy above the separate reactants at 25 °C, in kJ/mol", "methods_and_checks": ["Each cluster is a free molecule, whose name gives the bond that breaks after a dash, or as atoms 1 and 2 of its SMILES, and one step's rate isn't a film's etch rate. The functionals' values are def2-TZVPD single points by PySCF 2.15.1, in SMD water unless another continuum is named, on B3LYP-D4's structures, which a learned potential proposed, and with B3LYP-D4's vibrations. Any CCSD(T) is Psi4 1.11's DLPNO, with MP2's correction to the basis limit and ωB97M-V's solvation. The separate reactants are the cluster alone, and the etchant with its waters, each at 1 mol/L but for water, which is pure. Every method's barrier is along the path whose top is the lowest found by ωB97M-V, though it may start from a minimum beside that path, and every method's highest free energy is on that same path, which needn't be the lowest by the other methods. These calculations missed their check against measurements. ωB97M-V's barriers are 13 kJ/mol (17%) off on average for molecules in water, and order 49 of 53 clearly different pairs rightly, but its differences are about as far off as the measured ones are large. Against films' etch rates it's 27 kJ/mol (30%) off for Si, Ge and their compounds, and 44 (54%) too low for metals' oxides. It orders only 24 of 35 clear pairs of films rightly, and wrongly makes nitride faster than silica in dilute HF, and Ge slower than Si in H₂O₂.", "A metal starts with at most four neighbours here, fewer than it has in many solids, and so may react far more easily than its film. Its levels include its uptake of water, which is taken to be fast, so they aren't like for like with a nonmetal's. It can take up only the case's own few waters, which it shares with any second metal, so it may still have too few.", {"for": ["OH⁻", "H₃O⁺ (hydrolysis)"], "about": "Water's own path also runs in such a bath, so a barrier above water's doesn't mean that this etchant slows the step."}, {"for": ["HF with H₃O⁺", "HCl"], "about": "The etchant's parts start together, and the cost of bringing them together from a dilute bath is left out."}], "members": [{"member": "water", "ωB97M-V": 29.7, "PBE0-D3(BJ)": 48.4, "r²SCAN-D4": 16.8, "LC-ωPBE-D3(BJ)": 44.0, "ωB97M-V in C-PCM": 0.8}, {"member": "OH⁻", "ωB97M-V": -4.3, "PBE0-D3(BJ)": 12.8, "r²SCAN-D4": -13.2, "LC-ωPBE-D3(BJ)": 13.3, "ωB97M-V in C-PCM": -47.3}, {"member": "H₃O⁺ (hydrolysis)", "ωB97M-V": 6.3, "PBE0-D3(BJ)": 27.8, "r²SCAN-D4": -0.4, "LC-ωPBE-D3(BJ)": 22.2, "ωB97M-V in C-PCM": -18.5}, {"member": "HF", "ωB97M-V": 1.6, "PBE0-D3(BJ)": 26.2, "r²SCAN-D4": -5.4, "LC-ωPBE-D3(BJ)": 18.4, "ωB97M-V in C-PCM": -25.5}, {"member": "F⁻", "ωB97M-V": 33.8, "PBE0-D3(BJ)": 50.0, "r²SCAN-D4": 19.9, "LC-ωPBE-D3(BJ)": 52.4, "ωB97M-V in C-PCM": -8.8}, {"member": "HF₂⁻", "ωB97M-V": 11.2, "PBE0-D3(BJ)": 23.5, "r²SCAN-D4": -6.6, "LC-ωPBE-D3(BJ)": 27.0, "ωB97M-V in C-PCM": -25.9}, {"member": "HF with H₃O⁺", "ωB97M-V": -43.5, "PBE0-D3(BJ)": -14.6, "r²SCAN-D4": -42.5, "LC-ωPBE-D3(BJ)": -23.1, "ωB97M-V in C-PCM": -60.9}, {"member": "H₃PO₄", "ωB97M-V": -10.7, "PBE0-D3(BJ)": 3.6, "r²SCAN-D4": -21.0, "LC-ωPBE-D3(BJ)": -0.2, "ωB97M-V in C-PCM": -30.8}, {"member": "HCl", "ωB97M-V": -15.5, "PBE0-D3(BJ)": -1.0, "r²SCAN-D4": -16.8, "LC-ωPBE-D3(BJ)": -1.6, "ωB97M-V in C-PCM": -40.1}, {"member": "H₂O₂, keeping its O–O bond", "ωB97M-V": 33.0, "PBE0-D3(BJ)": 51.8, "r²SCAN-D4": 16.9, "LC-ωPBE-D3(BJ)": 48.8, "ωB97M-V in C-PCM": 4.8}], "agreement": {"margin": 4.0, "all methods": {"on_each_member's_sign": {"agree": 2, "disagree": 5, "too_close_to_tell": 3}, "on_each_pair's_order": {"agree": 36, "disagree": 5, "too_close_to_tell": 4}}, "PBE0-D3(BJ) against ωB97M-V": {"on_each_member's_sign": {"agree": 6, "disagree": 1, "too_close_to_tell": 3}, "on_each_pair's_order": {"agree": 39, "disagree": 1, "too_close_to_tell": 5}, "mean_difference": 18.7, "mean_absolute_difference_as_percent_of_the_mean_size": 98.6, "mean_absolute_difference_in_changes_between_members_as_percent_of_their_mean_size": 20.6}, "r²SCAN-D4 against ωB97M-V": {"on_each_member's_sign": {"agree": 7, "disagree": 1, "too_close_to_tell": 2}, "on_each_pair's_order": {"agree": 38, "disagree": 2, "too_close_to_tell": 5}, "mean_difference": -9.39, "mean_absolute_difference_as_percent_of_the_mean_size": 50.6, "mean_absolute_difference_in_changes_between_members_as_percent_of_their_mean_size": 25.5}, "LC-ωPBE-D3(BJ) against ωB97M-V": {"on_each_member's_sign": {"agree": 6, "disagree": 1, "too_close_to_tell": 3}, "on_each_pair's_order": {"agree": 41, "disagree": 0, "too_close_to_tell": 4}, "mean_difference": 16.0, "mean_absolute_difference_as_percent_of_the_mean_size": 84.2, "mean_absolute_difference_in_changes_between_members_as_percent_of_their_mean_size": 11.0}, "ωB97M-V in C-PCM against ωB97M-V": {"on_each_member's_sign": {"agree": 5, "disagree": 3, "too_close_to_tell": 2}, "on_each_pair's_order": {"agree": 38, "disagree": 4, "too_close_to_tell": 3}, "mean_difference": -29.4, "mean_absolute_difference_as_percent_of_the_mean_size": 155.0, "mean_absolute_difference_in_changes_between_members_as_percent_of_their_mean_size": 36.0}}}, {"quantity": "the free energy of the whole reaction with the neutral reagent, between separate molecules with no explicit water at 25 °C, in kJ/mol", "methods_and_checks": ["Each cluster is a free molecule, whose name gives the bond that breaks after a dash, or as atoms 1 and 2 of its SMILES, and one step's rate isn't a film's etch rate. The functionals' values are def2-TZVPD single points by PySCF 2.15.1, in SMD water unless another continuum is named, on B3LYP-D4's structures, which a learned potential proposed, and with B3LYP-D4's vibrations. Any CCSD(T) is Psi4 1.11's DLPNO, with MP2's correction to the basis limit and ωB97M-V's solvation. The separate reactants are the cluster alone, and the etchant with its waters, each at 1 mol/L but for water, which is pure.", "Against eight measured equilibria, ωB97M-V's net reactions are 28 kJ/mol (109%) too favourable for the four in which HF replaces a borate's OH, and 6 (47%) off on average for the rest.", {"for": ["HF"], "about": "Against the NBS tables (Wagman et al., J. Phys. Chem. Ref. Data 11, Suppl. 2, 1982), ωB97M-V in SMD hydrates a lone HF 14 kJ/mol (43%) too weakly, and a water 4 kJ/mol (16%) too strongly, which by itself makes the side with HF too high."}], "members": [{"member": "water", "note": "The form of [OH][In]([OH])(<-[OH2])[NH][In](<-[OH2])([Cl])[Cl] that is used has NH₂(In)(In) and OH(In) in place of the named form's NH(In)(In) and OH₂(In), since none was found that is clearly lower by ωB97M-V. The form of [NH2][In]([OH])([OH])<-[OH2] that is used has NH₃(In) and OH(In) in place of the named form's NH₂(In) and OH₂(In), since none was found that is clearly lower by ωB97M-V.", "ωB97M-V": 10.1, "PBE0-D3(BJ)": 16.9, "r²SCAN-D4": 11.1, "LC-ωPBE-D3(BJ)": 14.0, "CCSD(T)": 9.5, "ωB97M-V in C-PCM": 12.4}, {"member": "HF", "note": "The form of [OH][In]([OH])(<-[OH2])[NH][In](<-[OH2])([Cl])[Cl] that is used has NH₂(In)(In) and OH(In) in place of the named form's NH(In)(In) and OH₂(In), since none was found that is clearly lower by ωB97M-V. The form of [NH2][In]([OH])([OH])<-[OH2] that is used has NH₃(In) and OH(In) in place of the named form's NH₂(In) and OH₂(In), since none was found that is clearly lower by ωB97M-V.", "ωB97M-V": -25.8, "PBE0-D3(BJ)": -17.4, "r²SCAN-D4": -25.6, "LC-ωPBE-D3(BJ)": -24.2, "CCSD(T)": -23.0, "ωB97M-V in C-PCM": -19.8}, {"member": "H₃PO₄", "note": "The form of [OH][In]([OH])(<-[OH2])[NH][In](<-[OH2])([Cl])[Cl] that is used has NH₂(In)(In) and OH(In) in place of the named form's NH(In)(In) and OH₂(In), since none was found that is clearly lower by ωB97M-V. The form of [NH2][In]([OH])([OH])<-[OH2] that is used has NH₃(In) and OH(In) in place of the named form's NH₂(In) and OH₂(In), since none was found that is clearly lower by ωB97M-V.", "ωB97M-V": -29.7, "PBE0-D3(BJ)": -25.3, "r²SCAN-D4": -28.2, "LC-ωPBE-D3(BJ)": -29.2, "CCSD(T)": -31.0, "ωB97M-V in C-PCM": -28.6}, {"member": "HCl", "note": "The form of [OH][In]([OH])(<-[OH2])[NH][In](<-[OH2])([Cl])[Cl] that is used has NH₂(In)(In) and OH(In) in place of the named form's NH(In)(In) and OH₂(In), since none was found that is clearly lower by ωB97M-V. The form of [NH2][In]([OH])([OH])<-[OH2] that is used has NH₃(In) and OH(In) in place of the named form's NH₂(In) and OH₂(In), since none was found that is clearly lower by ωB97M-V.", "ωB97M-V": -71.1, "PBE0-D3(BJ)": -68.2, "r²SCAN-D4": -68.8, "LC-ωPBE-D3(BJ)": -65.8, "CCSD(T)": -71.4, "ωB97M-V in C-PCM": -67.7}, {"member": "H₂O₂, keeping its O–O bond", "note": "The form of [OH][In]([OH])(<-[OH2])[NH][In](<-[OH2])([Cl])[Cl] that is used has NH₂(In)(In) and OH(In) in place of the named form's NH(In)(In) and OH₂(In), since none was found that is clearly lower by ωB97M-V. The form of [NH2][In]([OH])([OH])<-[OH2] that is used has NH₃(In) and OH(In) in place of the named form's NH₂(In) and OH₂(In), since none was found that is clearly lower by ωB97M-V.", "ωB97M-V": 18.2, "PBE0-D3(BJ)": 24.9, "r²SCAN-D4": 15.4, "LC-ωPBE-D3(BJ)": 23.5, "CCSD(T)": 17.1, "ωB97M-V in C-PCM": 22.3}], "agreement": {"margin": 4.0, "all methods": {"on_each_member's_sign": {"agree": 5, "disagree": 0}, "on_each_pair's_order": {"agree": 9, "disagree": 0, "too_close_to_tell": 1}}, "PBE0-D3(BJ) against ωB97M-V": {"on_each_member's_sign": {"agree": 5, "disagree": 0}, "on_each_pair's_order": {"agree": 9, "disagree": 0, "too_close_to_tell": 1}, "mean_difference": 5.84, "mean_absolute_difference_as_percent_of_the_mean_size": 18.9, "mean_absolute_difference_in_changes_between_members_as_percent_of_their_mean_size": 6.1}, "r²SCAN-D4 against ωB97M-V": {"on_each_member's_sign": {"agree": 5, "disagree": 0}, "on_each_pair's_order": {"agree": 9, "disagree": 0, "too_close_to_tell": 1}, "mean_difference": 0.44, "mean_absolute_difference_as_percent_of_the_mean_size": 5.0, "mean_absolute_difference_in_changes_between_members_as_percent_of_their_mean_size": 5.3}, "LC-ωPBE-D3(BJ) against ωB97M-V": {"on_each_member's_sign": {"agree": 5, "disagree": 0}, "on_each_pair's_order": {"agree": 9, "disagree": 0, "too_close_to_tell": 1}, "mean_difference": 3.32, "mean_absolute_difference_as_percent_of_the_mean_size": 10.7, "mean_absolute_difference_in_changes_between_members_as_percent_of_their_mean_size": 6.1}, "CCSD(T) against ωB97M-V": {"on_each_member's_sign": {"agree": 5, "disagree": 0}, "on_each_pair's_order": {"agree": 9, "disagree": 0, "too_close_to_tell": 1}, "mean_difference": -0.1, "mean_absolute_difference_as_percent_of_the_mean_size": 3.9, "mean_absolute_difference_in_changes_between_members_as_percent_of_their_mean_size": 4.1}, "ωB97M-V in C-PCM against ωB97M-V": {"on_each_member's_sign": {"agree": 5, "disagree": 0}, "on_each_pair's_order": {"agree": 9, "disagree": 0, "too_close_to_tell": 1}, "mean_difference": 3.38, "mean_absolute_difference_as_percent_of_the_mean_size": 10.9, "mean_absolute_difference_in_changes_between_members_as_percent_of_their_mean_size": 5.3}}}]}